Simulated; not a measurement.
{"formula": "Nb4Ni2In5", "space_group": "P2/m", "property": "plasma frequency and Fermi velocity", "method": {"name": "r²SCAN", "program": "The DFT code and BoltzTraP2 26.3.1", "known_error": "In our tests on 28 metals, its plasma frequencies missed the measured ones by 13% in the median and were mostly too high, most of all in the magnets Fe and FeSn, at 1.7 and 2.6 times the measured."}, "notes": ["BoltzTraP2 interpolated the bands from 2064 irreducible k-points. The sums over the Fermi surface are at 300 K, without spin–orbit coupling. The plasma frequency is Drude's, unscreened. All electrons are taken to have one mean free path λ, which isn't calculated. Correlations that make electrons heavier are left out."], "structure": {"cell": {"a": 7.322, "b": 3.032, "c": 9.078, "beta": 94.34}, "sites": [["Nb", "2m", 0.2806, 0, 0.5588], ["Nb", "2m", 0.3166, 0, 0.1439], ["Ni", "2n", 0.436, 0.5, 0.3697], ["In", "1b", 0, 0.5, 0], ["In", "2n", 0.047, 0.5, 0.3288], ["In", "2n", 0.3376, 0.5, 0.8521]], "relaxed_in": "r²SCAN", "starting_structure": "a calculated one from the Alexandria database"}, "values": {"plasma_frequency_eV": 2.5, "rms_fermi_velocity_1e5_m_per_s": 3.08, "resistivity_times_mean_free_path_1e-16_ohm_m2": 25.7, "lowest_plasma_frequency_eV": 2.3, "highest_plasma_frequency_eV": 2.71, "resistivity_times_mean_free_path_along_best_axis_1e-16_ohm_m2": 22.1, "resistivity_times_mean_free_path_along_worst_axis_1e-16_ohm_m2": 30.5}, "ground_state": {"method": "r²SCAN", "program": "dft", "energy_above_hull_meV_per_atom": 101, "magnetic_order": "none"}, "notes_on_the_results": {"notes": ["The plasma frequency is 2.71 eV along b, 2.46 at 12° from [101] and 2.30 along [10−1], with a root mean square of 2.50. On their own k-mesh, these sums have 0.46 states per eV and atom at the Fermi level.", "The resistivity times λ is 22.1 × 10⁻¹⁶ Ω m² along b, 25.7 at 12° from [101] and 30.5 along [10−1], with a harmonic mean of 25.7."]}, "run_times": {"this_property": ["r²SCAN single point with band energies, 8 runs (11 atoms, 216 k-points): from 17 s (bands at 105 k-points) to 65 s (bands at 1,032 k-points) on 16 vCPUs, summing to 4.4 min.", "BoltzTraP2, band interpolation and Boltzmann transport, 4 runs (11 atoms, 7 bands): from 3 s (105 irreducible k-points) to 22 s (2,064 irreducible k-points) on 4 vCPUs (AMD EPYC), summing to 34 s.", "Together these used 73 vCPU-minutes."]}}